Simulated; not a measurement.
{"subject": "A step of wet etching: the B–N bond of B(NH₂)(OH)–NHB(NH₂)₂, attacked in water by H₃O⁺ (hydrolysis), with 3 further water molecules", "context": "The cluster is a free molecule that stands for one site of boron nitride, with no lattice to hold it. The etchant is met in acid baths. Clusters and etchants are crossed systematically, so this needn't be a workable etch, and one step's rate isn't a film's etch rate.", "cluster_smiles": "NB(N)[NH:2][B:1](N)O", "etchant_smiles": "[OH3+:3]", "numbered_atoms": "1 is the centre, 2 leaves it, and 3 or an atom like it attacks. Protons on N, O, S and halogens are free to move, so the names are of the starting forms.", "total_charge": 1, "method": {"search": "A learned potential (OrbMol-v2), with a correction for the solvent that we fitted to DFT, searched at random for the complexes, intermediates and saddles, with protons passing directly or by way of the other molecules. It kept only paths on which the named etchant breaks the named bond, though a water may bind the centre too, and which leave the cluster's other bonds whole. So an attack by another of the molecules, on another bond or on a capping group may be faster. Most of that search ran on a quicker network that we taught to copy the potential, which then refined the lowest. All structures are closed shells, so no path by way of radicals, or of the solid's own electrons and holes, was searched.", "structures_and_vibrations": "B3LYP-D4 in PySCF, in a C-PCM continuum of water with SMD's radii (but at least 2 Å for metals), then converged the lowest candidates, followed each saddle downhill to both its ends by relaxations in short steps, and gave the vibrations, by differences of its forces. Its basis is def2-SVP on H to F, and def2-TZVP on heavier atoms without the main groups' f functions, with diffuse functions on N, chalcogens and halogens. Every structure, vibration and energy here is from DFT or beyond. ", "energies": "Final energies are single points by PySCF, in the def2-TZVPD basis with density fitting, in SMD's continuum of water at 25 °C, with SMD18's radii for Br and I and at least 2 Å for each metal. Elements past Kr have def2's scalar-relativistic core potentials, and there is no other relativity, no spin–orbit coupling and no counterpoise correction. The second continuum is C-PCM, with 1.2 times the van der Waals radii (1.32 Å for H, and at least 2.4 Å for metals) and no surface tensions. The values in a vacuum are on the same structures. There most ions with two or more negative charges don't bind their last electrons, which only the basis holds in. CCSD(T) is a composite estimate of its basis limit in a vacuum, with ωB97M-V's solvation energy added: Hartree–Fock in quadruple zeta, MP2's correlation extrapolated from triple and quadruple zeta (both by PySCF), and Psi4's DLPNO-CCSD(T) less its local MP2 in triple zeta, with its normal cut-offs, but for a tight one on pairs and looser ones on triples. The bases are jun-cc-pV(n+d)Z for H, B to F and Al to Cl, cc-pwCVnZ for the d block, and aug-cc-pwCVnZ less its highest diffuse shell for the heavier p block, with core potentials from Cu on. The d block's outer cores and the heavier p block's d shells are correlated, and other cores are frozen. On 14 small reactions of ours, the local approximation was 0.014 eV (0.6% of their mean size) from canonical CCSD(T) on average, and at most 0.04 eV (3%), and bound every complex a little too weakly.", "charges_and_bond_orders": "Charges, Wiberg's bond orders (both in intrinsic atomic orbitals) and frontier levels are ωB97M-V's in SMD. Atoms are numbered by their lines in that point's own structure, and angles are in degrees.", "free_energies": "A free energy adds to each method's energy the zero-point and thermal terms of a rigid rotor and harmonic oscillator, with Grimme's free-rotor entropy for soft modes, at 1 mol/L. Each state is the lowest arrangement that was found for it, with no symmetry number or entropy of conformers, so values are for one bond. Changes of conformer and of hydrogen bonds, the moves of protons away from an intermediate's centre or within the reactants' and products' complexes, and a metal's uptake of water are all taken to be fast.", "barriers_and_rates": "The barrier is the largest rise in free energy along the path, from the separate reactants, their complex, or any intermediate that is reached before that rise's top. B3LYP-D4, with estimated thermal terms, judges which minima off the path are so reached. But where such a minimum seemed deep enough to raise the barrier, and its way in lay within about 30 kJ/mol of that top, ωB97M-V at 25 °C settles it for all methods. Every method's barrier is along the path that is lowest by ωB97M-V, which needn't be its own lowest. Rates are Eyring's, with no tunnelling or recrossing. The continuum is that of pure water at 25 °C at every temperature, which is a rough stand-in for a hot or concentrated bath, and its own entropy is counted in the energy. Bringing molecules together costs a gas's entropy here, so a barrier from the separate reactants probably grows too fast with temperature, by roughly 15 kJ/mol in 100 K, and these rates give no reliable activation energy."}, "known_errors": "These calculations missed their check against measurements, in every method. On 31 measured rates of molecules in water, ωB97M-V's barriers are 13 kJ/mol (17%) off on average, which is over a hundredfold in rate. It orders 49 of 53 clearly different pairs of molecules' rates rightly, but its differences are about as far off as the measured ones are large. Against 19 etch rates of Si, Ge and their compounds, each taken as one site's barrier, it's 27 kJ/mol (30%) off, and orders only 16 of 21 clear pairs rightly, so it doesn't predict selectivities. Its 22 activation energies are 30 kJ/mol (51%) too low on average. No molecule tested an oxidation, fluoride's attack on Si, or any bond of Si or Ge but Si–O, and nothing tested HfO₂, ZrO₂, a low-k film or any III–V compound but AlN. Water's own path also runs in such a bath, so a barrier above water's doesn't mean that this etchant slows the step. In our own tests, three new searches in place of the one, with an earlier and less thorough way of following them up, moved 102 barriers by 4 kJ/mol (6%) on average, 13 of them by over 10, and by at most 26. Converging and vibrating the structures again in a triple-zeta basis on every atom moved 21 smaller cases' barriers by 1.2 kJ/mol (1.4%) on average, and by at most 4. The forces leave out the grid's response. Adding it, on a finer grid, moved 34 structures' free energies by 0.3 kJ/mol on average (0.4% of a typical barrier), and by at most 3.", "separate_reactants": {"about": "The zero of every level is the cluster alone at 1 mol/L, and the etchant together with its waters at 1 mol/L, each in the continuum.", "cluster": {"centre": "B5", "centre's_charge": 0.83, "centre's_neighbours": [{"atoms": "B5–N4", "group": "NH(B), which leaves", "length_ang": 1.435, "bond_order": 1.01, "charge": -0.87, "hydrogen_bonds_accepted": 0}, {"atoms": "B5–N6", "group": "NH₂", "length_ang": 1.424, "bond_order": 1.11, "charge": -0.86, "hydrogen_bonds_accepted": 0, "angle_from_the_leaving_atom": 121}, {"atoms": "B5–O7", "group": "OH", "length_ang": 1.396, "bond_order": 0.96, "charge": -0.75, "hydrogen_bonds_accepted": 0, "angle_from_the_leaving_atom": 118}], "highest_filled_eV": -9.038, "lowest_empty_eV": 0.592}, "etchant_with_its_waters": {"molecules": "H₃O⁺ + 3 H₂O", "highest_filled_eV": -12.24, "imaginary_modes_counted_as_real_per_cm": ["30i"]}}, "mechanism": "associative: the centre takes a new group, and the bond breaks afterwards", "lowest_path_found": [{"point": "the reactants' complex", "molecules": "B₂H₉N₄O⁺ + 4 H₂O", "free_energy_at_25_C_kJ_per_mol": {"ωB97M-V": -6.8, "PBE0-D3(BJ)": -10.6, "r²SCAN-D4": -10.5, "LC-ωPBE-D3(BJ)": -4.5, "ωB97M-V in C-PCM": -9.5}, "energy_without_thermal_terms_by_ωB97M-V_kJ_per_mol": -83.8, "centre": "B5", "centre's_charge": 0.83, "centre's_neighbours": [{"atoms": "B5–N4", "group": "NH(B), which leaves", "length_ang": 1.444, "bond_order": 0.97, "charge": -0.84, "hydrogen_bonds_accepted": 0}, {"atoms": "B5–N6", "group": "NH₂", "length_ang": 1.427, "bond_order": 1.09, "charge": -0.84, "hydrogen_bonds_accepted": 1, "angle_from_the_leaving_atom": 121}, {"atoms": "B5–O7", "group": "OH", "length_ang": 1.384, "bond_order": 0.99, "charge": -0.72, "hydrogen_bonds_accepted": 0, "angle_from_the_leaving_atom": 118}]}, {"point": "saddle 1", "what": "Between the two ends of its descents, B5–O10 forms.", "unstable_mode_per_cm": "190i", "that_mode_mostly_changes": ["B5–O10"], "free_energy_at_25_C_kJ_per_mol": {"ωB97M-V": 16.7, "PBE0-D3(BJ)": 15.5, "r²SCAN-D4": 13.3, "LC-ωPBE-D3(BJ)": 19.6, "ωB97M-V in C-PCM": 10.1}, "energy_without_thermal_terms_by_ωB97M-V_kJ_per_mol": -61.9, "centre": "B5", "centre's_charge": 0.86, "centre's_neighbours": [{"atoms": "B5–N4", "group": "NH(B), which leaves", "length_ang": 1.428, "bond_order": 1.03, "charge": -0.85, "hydrogen_bonds_accepted": 0}, {"atoms": "B5–N6", "group": "NH₃", "length_ang": 1.554, "bond_order": 0.73, "charge": -0.66, "hydrogen_bonds_accepted": 0, "angle_from_the_leaving_atom": 115}, {"atoms": "B5–O7", "group": "OH", "length_ang": 1.381, "bond_order": 1.02, "charge": -0.72, "hydrogen_bonds_accepted": 0, "angle_from_the_leaving_atom": 120}, {"atoms": "B5–O10", "group": "OH₂", "length_ang": 2.071, "bond_order": 0.25, "charge": -0.71, "hydrogen_bonds_accepted": 0, "angle_from_the_leaving_atom": 105}]}, {"point": "intermediate 1", "what": "an adduct", "molecules": "B₂H₁₁N₄O₂⁺ + 3 H₂O", "free_energy_at_25_C_kJ_per_mol": {"ωB97M-V": 3.4, "PBE0-D3(BJ)": -2.8, "r²SCAN-D4": -4.9, "LC-ωPBE-D3(BJ)": -0.5, "ωB97M-V in C-PCM": -0.3}, "energy_without_thermal_terms_by_ωB97M-V_kJ_per_mol": -85.2, "centre": "B5", "centre's_charge": 0.84, "centre's_neighbours": [{"atoms": "B5–N4", "group": "NH(B), which leaves", "length_ang": 1.486, "bond_order": 0.89, "charge": -0.86, "hydrogen_bonds_accepted": 0}, {"atoms": "B5–N6", "group": "NH₃", "length_ang": 1.607, "bond_order": 0.66, "charge": -0.65, "hydrogen_bonds_accepted": 0, "angle_from_the_leaving_atom": 110}, {"atoms": "B5–O7", "group": "OH", "length_ang": 1.426, "bond_order": 0.91, "charge": -0.77, "hydrogen_bonds_accepted": 0, "angle_from_the_leaving_atom": 114}, {"atoms": "B5–O10", "group": "OH₂", "length_ang": 1.579, "bond_order": 0.59, "charge": -0.63, "hydrogen_bonds_accepted": 0, "angle_from_the_leaving_atom": 112}]}, {"point": "saddle 2", "what": "Between the two ends of its descents, H22 moves from O8 to N3 and H24 moves from O9 to O8.", "unstable_mode_per_cm": "704i", "that_mode_mostly_changes": ["O9–H24", "O8–H24", "N3–H22", "O8–H22"], "free_energy_at_25_C_kJ_per_mol": {"ωB97M-V": 9.0, "PBE0-D3(BJ)": -3.2, "r²SCAN-D4": -8.3, "LC-ωPBE-D3(BJ)": 0.5, "ωB97M-V in C-PCM": 4.6}, "energy_without_thermal_terms_by_ωB97M-V_kJ_per_mol": -64.7, "centre": "B5", "centre's_charge": 0.82, "centre's_neighbours": [{"atoms": "B5–N4", "group": "NH(B), which leaves", "length_ang": 1.501, "bond_order": 0.88, "charge": -0.86, "hydrogen_bonds_accepted": 0}, {"atoms": "B5–N6", "group": "NH₃", "length_ang": 1.622, "bond_order": 0.64, "charge": -0.65, "hydrogen_bonds_accepted": 0, "angle_from_the_leaving_atom": 108}, {"atoms": "B5–O7", "group": "OH", "length_ang": 1.463, "bond_order": 0.81, "charge": -0.75, "hydrogen_bonds_accepted": 1, "angle_from_the_leaving_atom": 114}, {"atoms": "B5–O9", "group": "OH", "length_ang": 1.495, "bond_order": 0.74, "charge": -0.7, "hydrogen_bonds_accepted": 1, "angle_from_the_leaving_atom": 113}], "other_changing_bonds": [{"atoms": "N3–H22", "length_ang": 1.478, "bond_order": 0.27}, {"atoms": "O8–H22", "length_ang": 1.097, "bond_order": 0.56}, {"atoms": "O8–H24", "length_ang": 1.146, "bond_order": 0.49}, {"atoms": "O9–H24", "length_ang": 1.286, "bond_order": 0.34}]}, {"point": "intermediate 2", "what": "an adduct", "molecules": "B₂H₁₁N₄O₂⁺ + 3 H₂O", "free_energy_at_25_C_kJ_per_mol": {"ωB97M-V": -29.6, "PBE0-D3(BJ)": -33.5, "r²SCAN-D4": -34.2, "LC-ωPBE-D3(BJ)": -33.1, "ωB97M-V in C-PCM": -37.2}, "energy_without_thermal_terms_by_ωB97M-V_kJ_per_mol": -116.8, "centre": "B5", "centre's_charge": 0.83, "centre's_neighbours": [{"atoms": "B5–N4", "group": "NH(B), which leaves", "length_ang": 1.517, "bond_order": 0.81, "charge": -0.85, "hydrogen_bonds_accepted": 0}, {"atoms": "B5–N6", "group": "NH₃", "length_ang": 1.639, "bond_order": 0.6, "charge": -0.66, "hydrogen_bonds_accepted": 0, "angle_from_the_leaving_atom": 108}, {"atoms": "B5–O7", "group": "OH", "length_ang": 1.452, "bond_order": 0.84, "charge": -0.8, "hydrogen_bonds_accepted": 1, "angle_from_the_leaving_atom": 115}, {"atoms": "B5–O8", "group": "OH", "length_ang": 1.468, "bond_order": 0.81, "charge": -0.76, "hydrogen_bonds_accepted": 1, "angle_from_the_leaving_atom": 108}]}, {"point": "saddle 3", "what": "Between the two ends of its descents, H20 moves from O8 to N4, H21 moves from O10 to O8 and H26 moves from N1 to O10.", "unstable_mode_per_cm": "576i", "that_mode_mostly_changes": ["O8–H21", "O10–H21"], "free_energy_at_25_C_kJ_per_mol": {"ωB97M-V": 16.2, "PBE0-D3(BJ)": 3.6, "r²SCAN-D4": -1.4, "LC-ωPBE-D3(BJ)": 8.2, "ωB97M-V in C-PCM": 17.0}, "energy_without_thermal_terms_by_ωB97M-V_kJ_per_mol": -63.2, "centre": "B5", "centre's_charge": 0.84, "centre's_neighbours": [{"atoms": "B5–N4", "group": "NH(B), which leaves", "length_ang": 1.517, "bond_order": 0.81, "charge": -0.87, "hydrogen_bonds_accepted": 1}, {"atoms": "B5–N6", "group": "NH₃", "length_ang": 1.638, "bond_order": 0.6, "charge": -0.66, "hydrogen_bonds_accepted": 0, "angle_from_the_leaving_atom": 110}, {"atoms": "B5–O7", "group": "OH", "length_ang": 1.47, "bond_order": 0.8, "charge": -0.75, "hydrogen_bonds_accepted": 1, "angle_from_the_leaving_atom": 110}, {"atoms": "B5–O9", "group": "OH", "length_ang": 1.455, "bond_order": 0.85, "charge": -0.81, "hydrogen_bonds_accepted": 0, "angle_from_the_leaving_atom": 113}], "other_changing_bonds": [{"atoms": "N1–H26", "length_ang": 1.593, "bond_order": 0.2}, {"atoms": "N4–H20", "length_ang": 1.831, "bond_order": 0.09}, {"atoms": "O8–H21", "length_ang": 1.269, "bond_order": 0.37}, {"atoms": "O10–H21", "length_ang": 1.163, "bond_order": 0.47}, {"atoms": "O10–H26", "length_ang": 1.054, "bond_order": 0.62}]}, {"point": "intermediate 3", "what": "an adduct", "molecules": "B₂H₁₁N₄O₂⁺ + 3 H₂O", "free_energy_at_25_C_kJ_per_mol": {"ωB97M-V": -48.5, "PBE0-D3(BJ)": -50.1, "r²SCAN-D4": -49.6, "LC-ωPBE-D3(BJ)": -53.1, "ωB97M-V in C-PCM": -50.9}, "energy_without_thermal_terms_by_ωB97M-V_kJ_per_mol": -129.1, "centre": "B5", "centre's_charge": 0.87, "centre's_neighbours": [{"atoms": "B5–N4", "group": "NH₂(B), which leaves", "length_ang": 1.608, "bond_order": 0.64, "charge": -0.72, "hydrogen_bonds_accepted": 0}, {"atoms": "B5–N6", "group": "NH₃", "length_ang": 1.599, "bond_order": 0.66, "charge": -0.67, "hydrogen_bonds_accepted": 0, "angle_from_the_leaving_atom": 106}, {"atoms": "B5–O7", "group": "OH", "length_ang": 1.444, "bond_order": 0.85, "charge": -0.75, "hydrogen_bonds_accepted": 1, "angle_from_the_leaving_atom": 106}, {"atoms": "B5–O8", "group": "OH", "length_ang": 1.433, "bond_order": 0.89, "charge": -0.78, "hydrogen_bonds_accepted": 0, "angle_from_the_leaving_atom": 112}]}, {"point": "saddle 4", "what": "Between the two ends of its descents, B5–N4 breaks.", "unstable_mode_per_cm": "163i", "that_mode_mostly_changes": ["N4–B5"], "free_energy_at_25_C_kJ_per_mol": {"ωB97M-V": -8.5, "PBE0-D3(BJ)": -11.4, "r²SCAN-D4": -15.7, "LC-ωPBE-D3(BJ)": -5.4, "ωB97M-V in C-PCM": -11.0}, "energy_without_thermal_terms_by_ωB97M-V_kJ_per_mol": -90.1, "centre": "B5", "centre's_charge": 0.92, "centre's_neighbours": [{"atoms": "B5–N4", "group": "NH₂(B), which leaves", "length_ang": 2.312, "bond_order": 0.18, "charge": -0.8, "hydrogen_bonds_accepted": 0}, {"atoms": "B5–N6", "group": "NH₃", "length_ang": 1.552, "bond_order": 0.71, "charge": -0.67, "hydrogen_bonds_accepted": 0, "angle_from_the_leaving_atom": 94}, {"atoms": "B5–O7", "group": "OH", "length_ang": 1.36, "bond_order": 1.06, "charge": -0.75, "hydrogen_bonds_accepted": 0, "angle_from_the_leaving_atom": 101}, {"atoms": "B5–O9", "group": "OH", "length_ang": 1.362, "bond_order": 1.05, "charge": -0.75, "hydrogen_bonds_accepted": 0, "angle_from_the_leaving_atom": 98}]}, {"point": "the products' complex", "molecules": "BH₇N₃⁺ + BH₄NO₂ + 3 H₂O", "free_energy_at_25_C_kJ_per_mol": {"ωB97M-V": -33.4, "PBE0-D3(BJ)": -39.2, "r²SCAN-D4": -39.0, "LC-ωPBE-D3(BJ)": -32.8, "ωB97M-V in C-PCM": -38.3}, "energy_without_thermal_terms_by_ωB97M-V_kJ_per_mol": -107.4, "centre": "B5", "centre's_charge": 0.91, "centre's_neighbours": [{"atoms": "B5–N4", "group": "NH₂(B), which leaves", "length_ang": 4.8, "bond_order": 0, "charge": -0.83, "hydrogen_bonds_accepted": 1}, {"atoms": "B5–N6", "group": "NH₂", "length_ang": 1.433, "bond_order": 1.03, "charge": -0.88, "hydrogen_bonds_accepted": 1}, {"atoms": "B5–O7", "group": "OH", "length_ang": 1.375, "bond_order": 0.99, "charge": -0.74, "hydrogen_bonds_accepted": 1}, {"atoms": "B5–O10", "group": "OH", "length_ang": 1.379, "bond_order": 1.0, "charge": -0.74, "hydrogen_bonds_accepted": 0}]}], "another_path": {"mechanism": "associative: the centre takes a new group, and the bond breaks afterwards", "points": ["the reactants' complex", "saddle 1", "intermediate 1", {"point": "saddle 5", "what": "Between the two ends of its descents, H20 moves from O8 to N4, H21 moves from O10 to O8 and H25 moves from O7 to O10.", "unstable_mode_per_cm": "447i", "that_mode_mostly_changes": ["O7–H25", "O10–H25"], "free_energy_at_25_C_kJ_per_mol": {"ωB97M-V": 17.8, "PBE0-D3(BJ)": 8.0, "r²SCAN-D4": 4.2, "LC-ωPBE-D3(BJ)": 10.6, "ωB97M-V in C-PCM": 23.5}, "energy_without_thermal_terms_by_ωB97M-V_kJ_per_mol": -60.7, "centre": "B5", "centre's_charge": 0.84, "centre's_neighbours": [{"atoms": "B5–N4", "group": "NH(B), which leaves", "length_ang": 1.503, "bond_order": 0.85, "charge": -0.86, "hydrogen_bonds_accepted": 1}, {"atoms": "B5–N6", "group": "NH₃", "length_ang": 1.631, "bond_order": 0.62, "charge": -0.66, "hydrogen_bonds_accepted": 0, "angle_from_the_leaving_atom": 108}, {"atoms": "B5–O7", "group": "OH", "length_ang": 1.506, "bond_order": 0.7, "charge": -0.66, "hydrogen_bonds_accepted": 1, "angle_from_the_leaving_atom": 110}, {"atoms": "B5–O9", "group": "OH", "length_ang": 1.443, "bond_order": 0.89, "charge": -0.78, "hydrogen_bonds_accepted": 0, "angle_from_the_leaving_atom": 114}], "other_changing_bonds": [{"atoms": "O7–H25", "length_ang": 1.251, "bond_order": 0.37}, {"atoms": "O8–H21", "length_ang": 1.534, "bond_order": 0.19}, {"atoms": "O10–H21", "length_ang": 1.032, "bond_order": 0.64}, {"atoms": "O10–H25", "length_ang": 1.169, "bond_order": 0.46}]}, "intermediate 3", "saddle 4", "the products' complex"]}, "net_reaction": {"about": "That bond's reaction with the neutral reagent, between separate molecules in the continuum with no explicit water, each at 1 mol/L but for water, which is pure. Against eight measured equilibria, ωB97M-V's net reactions are 28 kJ/mol (109%) too favourable for the four in which HF replaces a borate's OH, and 6 (47%) off on average for the rest.", "smiles": "NB(N)NB(N)O + O >> NB(N)N + NB(O)O", "free_energy_at_25_C_kJ_per_mol": {"ωB97M-V": -40.1, "PBE0-D3(BJ)": -38.8, "r²SCAN-D4": -41.3, "LC-ωPBE-D3(BJ)": -40.6, "CCSD(T)": -36.8, "ωB97M-V in C-PCM": -43.1}, "energy_without_thermal_terms_by_ωB97M-V_kJ_per_mol": -17.8}, "starts_in_the_search": 9773, "series": ["B–NHB(NH₂)₂, with NH₂ or OH on the centre, in which what changes is the number of OH groups on the centre", "B(NH₂)(OH)–NHB(NH₂)₂ with each etchant"], "structures_ang": {"the separate cluster": ["N -0.621 2.007 1.460", "B 0.115 0.943 0.843", "N 1.485 0.731 1.188", "N -0.560 0.101 -0.131", "B -0.110 -1.018 -0.909", "N -0.981 -1.689 -1.814", "O 1.213 -1.440 -0.762", "H -0.220 2.628 2.155", "H -1.597 2.195 1.262", "H 1.975 1.302 1.867", "H 2.040 -0.010 0.778", "H -1.534 0.349 -0.290", "H -0.694 -2.483 -2.375", "H -1.949 -1.419 -1.951", "H 1.436 -2.196 -1.322"], "the reactants' complex": ["N 1.272 -0.341 2.938", "B 0.558 0.346 1.951", "N 1.285 1.488 1.233", "N -0.758 0.024 1.525", "B -1.616 0.657 0.551", "N -2.798 0.004 0.089", "O -1.223 1.884 0.047", "O 0.137 0.922 -2.984", "O -1.199 -1.297 -2.068", "O 1.025 -2.196 -0.567", "O 2.125 0.333 -1.137", "H 0.881 -1.126 3.450", "H 2.217 -0.098 3.218", "H 2.063 1.882 1.771", "H 1.673 1.115 0.317", "H -1.147 -0.815 1.953", "H -3.511 0.519 -0.421", "H -3.176 -0.800 0.582", "H 0.640 2.245 0.973", "H 0.389 0.778 -3.909", "H -1.810 2.243 -0.633", "H -0.394 0.123 -2.734", "H -0.470 -1.688 -1.539", "H -1.813 -0.926 -1.397", "H 1.468 -3.022 -0.817", "H 0.846 -2.283 0.383", "H 1.487 0.622 -1.832", "H 1.852 -0.591 -0.945"], "saddle 1": ["N -1.940 0.822 1.749", "B -0.991 1.400 0.811", "N -0.296 2.590 1.150", "N -0.732 0.682 -0.420", "B 0.271 0.910 -1.411", "N 0.213 -0.036 -2.643", "O 0.802 2.172 -1.593", "O 1.047 -2.132 0.751", "O -0.360 -1.228 2.871", "O 1.968 -0.047 -0.710", "O -0.264 -2.634 -1.621", "H -2.306 1.417 2.489", "H -2.677 0.228 1.373", "H 0.394 3.013 0.541", "H -0.492 3.116 1.994", "H -1.221 -0.206 -0.498", "H -0.544 0.247 -3.278", "H 1.083 -0.025 -3.187", "H 1.476 2.237 -2.283", "H 0.545 -1.820 1.554", "H 1.663 -2.811 1.065", "H 0.134 -2.529 -0.723", "H 0.217 -0.836 3.544", "H -0.917 -0.471 2.535", "H 1.698 -0.808 -0.130", "H 2.406 0.583 -0.116", "H 0.025 -1.025 -2.351", "H -1.204 -2.808 -1.463"], "intermediate 1": ["N -1.422 1.223 1.854", "B -0.554 1.380 0.703", "N 0.708 2.076 0.877", "N -0.883 0.738 -0.531", "B 0.054 0.339 -1.613", "N -0.772 -0.277 -2.846", "O 0.925 1.383 -2.042", "O -0.438 -2.616 0.129", "O -0.477 -1.377 2.546", "O 0.952 -0.894 -1.204", "O 2.552 -0.020 0.666", "H -2.393 0.964 1.698", "H -1.340 1.880 2.627", "H 1.132 2.478 0.044", "H 0.804 2.698 1.677", "H -1.750 0.206 -0.500", "H -1.397 0.432 -3.247", "H -0.151 -0.594 -3.599", "H 1.626 1.071 -2.632", "H 0.003 -3.472 0.239", "H -0.474 -2.216 1.040", "H 1.947 0.735 0.916", "H -0.818 -0.456 2.388", "H -1.078 -1.762 3.200", "H 0.411 -1.617 -0.724", "H 2.547 -0.619 1.429", "H -1.357 -1.079 -2.581", "H 1.640 -0.602 -0.514"], "saddle 2": ["N -0.547 1.008 -3.589", "B -0.035 0.599 -2.328", "N 1.322 1.068 -1.936", "N -0.799 -0.166 -1.399", "B -0.486 -0.497 0.031", "N -1.600 -1.548 0.564", "O 0.833 -1.094 0.238", "O 0.773 2.501 0.111", "O -0.609 0.686 0.937", "O 1.383 -2.040 2.717", "O -0.168 0.048 3.544", "H 0.002 1.522 -4.270", "H -1.491 0.802 -3.896", "H 1.873 1.481 -2.689", "H 1.887 0.358 -1.466", "H -1.754 -0.354 -1.696", "H -1.586 -2.417 0.020", "H -1.431 -1.803 1.544", "H 1.046 -1.722 -0.466", "H 0.228 3.269 -0.128", "H -2.553 -1.170 0.511", "H 1.072 2.005 -0.821", "H -0.419 0.492 1.893", "H 0.093 1.696 0.559", "H 1.207 -1.772 1.777", "H 0.962 -2.907 2.819", "H 0.375 0.687 4.030", "H 0.422 -0.732 3.388"], "intermediate 2": ["N 1.129 -1.025 -1.383", "B 1.672 -0.354 -0.107", "N 3.004 0.106 -0.175", "N 0.798 -0.233 0.982", "B -0.601 -0.778 1.203", "N -0.481 -2.219 1.973", "O -1.328 -1.116 -0.008", "O -1.308 0.135 2.109", "O -1.834 1.316 -1.419", "O -1.433 2.589 0.945", "O 0.302 1.061 -3.106", "H 0.938 -0.297 -2.113", "H 1.773 -1.715 -1.786", "H 3.461 0.573 0.602", "H 3.590 0.005 -0.996", "H 1.190 0.238 1.796", "H -1.400 -2.616 2.199", "H 0.039 -2.131 2.852", "H -1.580 -0.309 -0.503", "H -2.226 -0.140 2.246", "H 0.013 -2.909 1.397", "H -1.349 1.729 1.436", "H -1.704 1.887 -0.618", "H 0.220 -1.473 -1.178", "H -0.564 3.011 1.019", "H -2.703 1.554 -1.775", "H 0.862 1.851 -3.054", "H -0.482 1.261 -2.537"], "saddle 3": ["N 1.713 1.022 1.566", "B 0.380 0.734 1.003", "N -0.461 1.820 0.656", "N 0.038 -0.636 0.709", "B -1.316 -1.190 0.307", "N -2.341 -1.108 1.581", "O -1.900 -0.360 -0.757", "O 1.616 -0.713 -1.626", "O -1.293 -2.614 0.010", "O 3.185 0.833 -0.616", "O -0.444 0.391 -2.916", "H 2.100 0.304 2.180", "H 1.824 1.934 2.011", "H -0.205 2.789 0.813", "H -1.325 1.689 0.143", "H 0.598 -1.318 1.220", "H -2.464 -0.141 1.896", "H -3.272 -1.476 1.356", "H -2.722 -0.750 -1.088", "H 1.044 -0.826 -0.808", "H 2.474 0.118 -1.196", "H 0.983 -0.256 -2.250", "H -1.010 0.165 -2.130", "H -0.667 -2.801 -0.704", "H 3.223 1.687 -1.078", "H 2.660 0.988 0.285", "H -0.427 1.360 -2.950", "H -1.990 -1.646 2.381"], "intermediate 3": ["N -0.049 -0.570 3.256", "B 0.351 0.070 2.067", "N 1.557 0.776 1.905", "N -0.596 -0.016 0.870", "B -0.443 -1.340 -0.028", "N -1.595 -1.267 -1.134", "O 0.861 -1.262 -0.644", "O -0.720 -2.534 0.715", "O -1.683 1.163 -2.679", "O -0.019 2.327 -0.868", "O 2.263 0.958 -1.364", "H 0.521 -0.573 4.096", "H -0.931 -1.060 3.356", "H 1.846 1.192 1.028", "H 2.245 0.854 2.647", "H -1.563 0.020 1.211", "H -1.506 -2.066 -1.772", "H -2.532 -1.332 -0.719", "H 1.126 -2.105 -1.037", "H -0.475 0.826 0.278", "H -1.236 1.121 -3.537", "H -0.025 -2.736 1.358", "H -1.574 -0.405 -1.720", "H -1.085 1.696 -2.101", "H 0.086 3.262 -0.636", "H 0.887 1.984 -1.081", "H 2.494 0.909 -2.304", "H 1.796 0.109 -1.162"], "saddle 4": ["N -1.270 -2.089 0.253", "B 0.089 -1.691 0.479", "N 1.166 -2.390 -0.174", "N 0.371 -0.478 1.233", "B 0.160 1.595 0.232", "N 1.363 1.374 -0.723", "O -1.106 1.512 -0.260", "O 1.140 -0.832 -2.543", "O 0.476 2.364 1.311", "O -1.577 -0.390 -2.105", "O -1.643 3.106 2.845", "H -2.011 -1.728 0.848", "H -1.475 -3.027 -0.084", "H 2.114 -2.265 0.174", "H 1.013 -3.345 -0.489", "H 1.304 -0.411 1.637", "H 1.240 0.610 -1.422", "H 1.534 2.238 -1.256", "H -1.253 0.877 -1.010", "H 1.826 -1.039 -3.195", "H 1.241 -1.488 -1.804", "H -0.319 -0.232 1.941", "H -0.307 2.613 1.862", "H 2.225 1.180 -0.202", "H -1.598 -1.054 -1.376", "H -0.691 -0.532 -2.502", "H -1.548 2.846 3.776", "H -2.462 2.674 2.555"], "the products' complex": ["N 1.023 -1.555 0.414", "B 0.266 -1.481 1.742", "N -0.353 -2.649 2.200", "N 0.197 -0.213 2.376", "B -0.463 1.640 -2.003", "N 0.181 2.582 -1.137", "O -1.463 0.803 -1.566", "O -0.864 -1.894 -1.657", "O 2.293 0.949 -0.017", "O -0.081 1.459 -3.316", "O -2.052 1.085 1.035", "H 1.546 -0.676 0.200", "H 1.692 -2.333 0.404", "H -0.328 -3.528 1.692", "H -0.872 -2.690 3.072", "H -0.139 -0.140 3.333", "H 0.715 3.349 -1.539", "H -0.276 2.853 -0.269", "H -1.713 0.922 -0.611", "H -1.123 -0.946 -1.733", "H -0.478 -2.120 -2.517", "H 3.034 0.974 -0.640", "H 1.600 1.526 -0.421", "H 0.866 0.517 2.142", "H 0.358 -1.725 -0.383", "H -1.328 0.616 1.513", "H -2.864 0.623 1.294", "H 0.625 2.052 -3.610"], "saddle 5": ["N -1.515 -1.642 1.628", "B -0.804 -1.325 0.395", "N 0.127 -2.268 -0.120", "N -0.991 -0.019 -0.203", "B -0.579 0.401 -1.585", "N -0.676 2.027 -1.661", "O 0.875 0.074 -1.802", "O 0.784 1.321 1.599", "O -1.401 -0.150 -2.636", "O 2.524 0.779 -0.181", "O 0.318 -0.592 3.536", "H -1.614 -2.623 1.881", "H -2.375 -1.136 1.827", "H 0.298 -3.165 0.321", "H 0.717 -2.075 -0.920", "H -1.845 0.441 0.112", "H -0.075 2.481 -0.964", "H -0.395 2.385 -2.582", "H 1.169 0.161 -2.722", "H 0.090 0.938 0.999", "H 1.933 1.037 0.624", "H 0.766 0.704 2.372", "H 1.018 -1.250 3.662", "H -1.123 0.121 -3.523", "H 1.755 0.459 -1.001", "H 2.984 1.584 -0.473", "H -0.331 -1.022 2.913", "H -1.634 2.354 -1.495"]}, "run_times": ["search by a learned potential (OrbMol-v2) plus a model of solvation (28 atoms): 1,107 s on 32 vCPUs (AMD EPYC).", "convergence of saddles, with the descents to their ends, by B3LYP-D4 in C-PCM water, in PySCF, 6 runs (28 atoms): 494 to 1,196 s each on 8 vCPUs (AMD EPYC, Intel Xeon).", "relaxation of the lowest candidates by B3LYP-D4 in C-PCM water, in PySCF, 5 runs (28 atoms): 317 to 361 s each on 8 vCPUs (AMD EPYC, Intel Xeon).", "vibrations by B3LYP-D4 in C-PCM water, in PySCF, 10 runs (28 atoms): 530 to 1,169 s each on 16 vCPUs (AMD EPYC, Intel Xeon).", "def2-TZVPD single points in PySCF, in four functionals in SMD water, and in ωB97M-V also in C-PCM and a vacuum, 18 runs (3 to 28 atoms): 18 to 950 s each on 4 vCPUs (AMD EPYC, Intel Xeon).", "search by a learned potential (OrbMol-v2) plus a model of solvation, 2 runs (13 to 15 atoms): 162 to 310 s each on 16 vCPUs (AMD EPYC).", "relaxation of the lowest candidates by B3LYP-D4 in C-PCM water, in PySCF, 5 runs (3 to 15 atoms): 17 to 130 s each on 4 vCPUs (AMD EPYC, Intel Xeon).", "vibrations by B3LYP-D4 in C-PCM water, in PySCF, 5 runs (3 to 15 atoms): 7 to 301 s each on 4 vCPUs (AMD EPYC, Intel Xeon).", "search by a learned potential (OrbMol-v2) plus a model of solvation, 3 runs (3 to 10 atoms): 10 to 273 s each on 4 vCPUs (AMD EPYC)."]}